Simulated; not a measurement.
{"series": "Capture at the (0/-1) level of defects on a site of Si in zircon, ZrSiO₄", "what_changes": "the atom that is put in", "about": "These values are gathered from the members' own records, and the series may have further members that aren't given here. A pair of members is compared in the methods that have both. The methods disagree on it if two put it in opposite orders, each by more than any stated margin, and it's otherwise too close to tell if one is within that margin. Signs are counted likewise. A percentage is null where the mean size is within the margin. Agreement between methods doesn't show that they're right.", "quantities": [{"quantity": "the level above the valence band, in eV", "methods_and_checks": ["DFT, in supercells of 120 to 224 sites, with the screened hybrid HSE06, r²SCAN with 1/ε∞ of exact exchange (DD-r²SCAN), the middle-range hybrid HISS and plain r²SCAN. Each has its own band edges and its own curves, along the line between the two charges' minima. A small v is a vacancy. HSE06's levels passed their lab check, missing 55 measured ones, mostly in Si, Ge and GaN, by 0.13 eV on average (10% of the gap), while HISS's and r²SCAN's failed it. HSE06's differences within a host missed by 0.14 eV, nearly their own mean size, its only three in oxides were about 0.4 eV too shallow, and no gate oxide or silicon nitride was checked."], "members": [{"member": "v_Si", "note": "Its own record has further notes.", "HSE06": 2.28, "DD-r²SCAN": 2.93, "HISS": 2.82}, {"member": "Al_Si", "note": "Its own record has further notes. The search for starts, in HSE06 or r²SCAN, met a state well under its own lowest Al_Si(0), at this charge or another, in which the host had rearranged further or another defect had formed. That state wasn't taken as a start.", "HSE06": 0.62, "DD-r²SCAN": 1.34, "HISS": 1.22, "r²SCAN": 0.11}], "agreement": {"margin": 0.03, "all methods": {"on_each_member's_sign": {"agree": 2, "disagree": 0}, "on_each_pair's_order": {"agree": 1, "disagree": 0}}, "DD-r²SCAN against HSE06": {"on_each_member's_sign": {"agree": 2, "disagree": 0}, "on_each_pair's_order": {"agree": 1, "disagree": 0}, "mean_difference": 0.685, "mean_absolute_difference_as_percent_of_the_mean_size": 47.2, "mean_absolute_difference_in_changes_between_members_as_percent_of_their_mean_size": 4.2}, "HISS against HSE06": {"on_each_member's_sign": {"agree": 2, "disagree": 0}, "on_each_pair's_order": {"agree": 1, "disagree": 0}, "mean_difference": 0.57, "mean_absolute_difference_as_percent_of_the_mean_size": 39.3, "mean_absolute_difference_in_changes_between_members_as_percent_of_their_mean_size": 3.6}}}, {"quantity": "the mean of the two charges' relaxation energies, in eV", "methods_and_checks": ["DFT, in supercells of 120 to 224 sites, with the screened hybrid HSE06, r²SCAN with 1/ε∞ of exact exchange (DD-r²SCAN), the middle-range hybrid HISS and plain r²SCAN. Each has its own band edges and its own curves, along the line between the two charges' minima. A small v is a vacancy. These missed their lab check: 20 in HSE06, mostly in GaN, were too large by 0.17 eV on average (53% of their mean), as an offset and not a factor, though changes within a host were good to 28%."], "members": [{"member": "v_Si", "note": "Its own record has further notes.", "HSE06": 1.46, "DD-r²SCAN": 1.56, "HISS": 1.64}, {"member": "Al_Si", "note": "Its own record has further notes. HSE06's, HISS's and r²SCAN's rest on an extended curve.", "HSE06": 1.21, "DD-r²SCAN": 1.31, "HISS": 1.5, "r²SCAN": 0.38}], "agreement": {"margin": 0.03, "all methods": {"on_each_member's_sign": {"agree": 2, "disagree": 0}, "on_each_pair's_order": {"agree": 1, "disagree": 0}}, "DD-r²SCAN against HSE06": {"on_each_member's_sign": {"agree": 2, "disagree": 0}, "on_each_pair's_order": {"agree": 1, "disagree": 0}, "mean_difference": 0.1, "mean_absolute_difference_as_percent_of_the_mean_size": 7.5, "mean_absolute_difference_in_changes_between_members_as_percent_of_their_mean_size": 0.0}, "HISS against HSE06": {"on_each_member's_sign": {"agree": 2, "disagree": 0}, "on_each_pair's_order": {"agree": 1, "disagree": 0}, "mean_difference": 0.235, "mean_absolute_difference_as_percent_of_the_mean_size": 17.6, "mean_absolute_difference_in_changes_between_members_as_percent_of_their_mean_size": 44.0}}}, {"quantity": "the classical barrier to capturing a hole, in eV, where the level is in the gap and the curves give one under 2.5", "methods_and_checks": ["DFT, in supercells of 120 to 224 sites, with the screened hybrid HSE06, r²SCAN with 1/ε∞ of exact exchange (DD-r²SCAN), the middle-range hybrid HISS and plain r²SCAN. Each has its own band edges and its own curves, along the line between the two charges' minima. A small v is a vacancy. These missed their lab check: half of 16 in HSE06 were 0.12 to 2.3 eV where the measured activation energy is under 0.09, so a high one doesn't show that the real capture is slow."], "members": [{"member": "v_Si", "note": "Its own record has further notes. DD-r²SCAN's and HISS's rest on an extended curve."}, {"member": "Al_Si", "note": "Its own record has further notes. HSE06's, DD-r²SCAN's, HISS's and r²SCAN's rest on an extended curve.", "HSE06": 0.05, "DD-r²SCAN": 0.0, "HISS": 0.01, "r²SCAN": 0.04}]}]}